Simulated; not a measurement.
{"subject": "Segregation of P to the coincidence interface of Ru(0001) with N-terminated TiN(111)", "series": ["Guests at the coincidence interface of Ru(0001) with N-terminated TiN(111), in which the guest changes", "P at the interfaces of Ru (hcp), in which the other material or the faces that meet changes"], "method": "Plane-wave PAW r²SCAN, at a cutoff of 510 eV, with no spin–orbit coupling, zero-point energy or entropy. The periodic cell has 187 sites and one guest for every 1.01 nm² of the interface, 10.8 Å from its images. Its size is fixed, and its second interface, whose atoms are held, is 12.3 Å away across the Ru. The learned potential PET-MAD proposed forms at the interface from 72 starts. r²SCAN relaxed 7 of those forms, mostly the likeliest to be lowest. The perfect crystal, in a cell of 96 sites, was searched likewise. The starts had the guest both on sites and in holes, and an atom that it replaces goes to the perfect crystal. A guest beside a vacancy wasn't tried, and a large one may lie lower there. Nor was it tried on the sites of the TiN or inside that, where it may lie lower. Relaxations ran to 0.015 eV/Å, looser than the program's default, on 4 k-points with a Gaussian smearing of 0.25 eV. Each energy is a single point on 27 k-points, at a smearing of 0.15 eV, with a search for lower electronic states, extrapolated to no smearing. In those the program solves a few k-points and interpolates to the rest, which isn't its default, and the search's trials take a coarser mesh. The other cells' meshes are about as dense. The other methods are such single points on r²SCAN's lowest structures, scaled to their own volume of Ru: PBEsol (480 eV, lengths × 0.9954) and RPBE (480 eV, lengths × 1.0116). Neighbours are an element's atoms up to 1.25 times as far as its nearest. A segregation energy is a form's energy less that of the guest's lowest form in the perfect crystal, so a negative one means that the interface binds it. Whether the guest would dissolve or precipitate isn't tested.", "known_errors": "In our tests on 6 cases at interfaces, twice the area moved the lowest segregation energy by 0.04 eV on average (8% of the mean size, and at most 0.11 eV), and the change in the work of separation by 0.07 eV on average (8% of the mean size, and at most 0.18 eV). Harder searches on other potentials found a form over 0.05 eV lower, in the bulk or at the interface, in none of 20 random cases, and on the faces in 4 of 20. None of those tests had a compound wire or SiO2. ", "lab_check": "Too few measurements could be compared to pass or fail our segregation energies at interfaces. Against the only one, a loosely measured enthalpy at Al's interface with Al₂O₃, r²SCAN bound the guest too weakly, by 57% of the measured size.", "clean_interface": {"method": "r²SCAN", "surface_cells_of_wire_and_partner": [16, 13], "angle_between_their_shortest_lattice_vectors_deg": 13.9, "wire_strain_percent": 0, "partner_principal_strains_percent": [0.3, 0.3], "wire_thickness_A": 12.3, "partner_thickness_A": 8.9, "wire_atoms_in_a_full_layer": 16, "wire_atoms_added_at_the_interface": 0, "wires_outer_layers": [{"atoms": 16, "spacing_from_the_partners_first_layer_A": 1.81}], "pairs_across_the_interface": {"Ru-N": {"shortest_A": 2.0, "within_2.6_A": {"pairs_per_nm2": 23.7, "mean_A": 2.21}}, "Ru-Ti": {"shortest_A": 2.84, "within_3.67_A": {"pairs_per_nm2": 36.5, "mean_A": 3.27}}}, "work_of_separation_J_m2": 2.63, "work_of_parting_one_layer_within_the_wire_J_m2": 5.77, "found_by": "learned potentials' searches over translations and the number of the wire's atoms, with the lowest forms relaxed in r²SCAN. The orientation and termination were chosen, and the interface was kept sharp."}, "in_the_perfect_crystal": [{"form": "in place of Ru", "r²SCAN": {"site_without_the_guest": {"neighbours": "12 Ru at a mean 2.67 Å", "Voronoi_volume_A3": 13.5}, "guest_to_neighbours_A": {"Ru": [2.63, 2.63, 2.63, 2.63, 2.63, 2.64, 2.71, 2.71, 2.72, 2.72, 2.72, 2.72]}, "guest_Voronoi_volume_A3": 13.5, "largest_move_of_the_host_A": 0.02, "guest_Bader_charge_e": -0.37}}], "at_the_interface": [{"form": "in place of Ru, 1.4 Å from the plane", "such_places_per_nm2": 2.96, "r²SCAN": {"site_without_the_guest": {"neighbours": "2 N at a mean 2.23 Å, 9 Ru at a mean 2.70 Å and 3 Ti at a mean 3.26 Å", "Voronoi_volume_A3": 12.6}, "guest_off_that_site_A": 0.63, "guest_to_neighbours_A": {"Ru": [2.26, 2.34, 2.34, 2.46, 2.52, 2.65], "N": [2.85, 2.88, 3.07]}, "guest_Voronoi_volume_A3": 13.1, "largest_move_of_the_host_A": 0.2, "guest_Bader_charge_e": -0.1, "segregation_energy_eV": -0.78}}, {"form": "in place of Ru, 0.9 Å from the plane (the tightest site)", "such_places_per_nm2": 0.99, "r²SCAN": {"site_without_the_guest": {"neighbours": "3 N at a mean 2.43 Å, 9 Ru at a mean 2.67 Å and 1 Ti at a mean 2.84 Å", "Voronoi_volume_A3": 12.4}, "guest_off_that_site_A": 0.48, "guest_to_neighbours_A": {"Ru": [2.35, 2.35, 2.35, 2.48, 2.48, 2.49, 2.87, 2.87, 2.87], "N": [2.91, 2.91, 2.91]}, "guest_Voronoi_volume_A3": 12.7, "largest_move_of_the_host_A": 0.22, "guest_Bader_charge_e": -0.12, "segregation_energy_eV": -0.72}}, {"form": "in place of Ru, 0.9 Å from the plane", "such_places_per_nm2": 2.96, "r²SCAN": {"site_without_the_guest": {"neighbours": "2 N at a mean 2.34 Å and 9 Ru at a mean 2.66 Å", "Voronoi_volume_A3": 12.6}, "guest_off_that_site_A": 0.45, "guest_to_neighbours_A": {"Ru": [2.31, 2.34, 2.37, 2.4, 2.54, 2.71, 2.81, 2.87, 2.88], "N": [2.64, 3.01]}, "guest_Voronoi_volume_A3": 12.9, "largest_move_of_the_host_A": 0.34, "guest_Bader_charge_e": -0.14, "segregation_energy_eV": -0.54}}, {"form": "in place of Ru, 0.9 Å from the plane", "such_places_per_nm2": 2.96, "r²SCAN": {"site_without_the_guest": {"neighbours": "1 N at a mean 2.10 Å and 9 Ru at a mean 2.66 Å", "Voronoi_volume_A3": 12.7}, "guest_off_that_site_A": 0.46, "guest_to_neighbours_A": {"Ru": [2.31, 2.33, 2.36, 2.42, 2.71, 2.78, 2.82, 2.86, 2.86], "N": [2.64, 2.98, 3.28]}, "guest_Voronoi_volume_A3": 13.1, "largest_move_of_the_host_A": 0.15, "guest_Bader_charge_e": -0.13, "segregation_energy_eV": -0.5}}, {"form": "in place of Ru, 0.9 Å from the plane", "such_places_per_nm2": 2.96, "r²SCAN": {"site_without_the_guest": {"neighbours": "1 N at a mean 2.03 Å and 9 Ru at a mean 2.67 Å", "Voronoi_volume_A3": 12.9}, "guest_off_that_site_A": 0.46, "guest_to_neighbours_A": {"Ru": [2.3, 2.35, 2.36, 2.43, 2.52, 2.74, 2.76, 2.86], "N": [2.56, 3.16]}, "guest_Voronoi_volume_A3": 12.9, "largest_move_of_the_host_A": 0.53, "guest_Bader_charge_e": -0.12, "segregation_energy_eV": -0.47}}, {"form": "in place of Ru, 2.9 Å from the plane (the roomiest site)", "such_places_per_nm2": 0.99, "r²SCAN": {"site_without_the_guest": {"neighbours": "12 Ru at a mean 2.68 Å and 1 N at a mean 3.62 Å", "Voronoi_volume_A3": 13.6}, "guest_to_neighbours_A": {"Ru": [2.33, 2.47, 2.47, 2.55, 2.6, 2.64, 2.69, 2.74, 2.79, 2.8]}, "guest_Voronoi_volume_A3": 13.2, "largest_move_of_the_host_A": 0.6, "guest_Bader_charge_e": -0.25, "segregation_energy_eV": -0.23}}], "lowest_form": {"segregation_energy_eV": {"r²SCAN": -0.78, "PBEsol": -0.49, "RPBE": -0.82}, "agreement": "The methods agree on the sign. In r²SCAN, PBEsol and RPBE the interface binds the guest. They span 0.33 eV, or 40% of the largest."}, "cohesion": {"method": "The cell is parted between its two materials by 13 Å of vacuum, with a dipole correction, and relaxed. The change in the work of separation is the guest's energy on the faces less that in its lowest form at the interface (Rice and Wang's measure), so a positive one strengthens it and a negative one embrittles it. This is ideal brittle parting, with no plasticity, and it matters only as far as the guest gathers there. r²SCAN relaxed 6 of the potential's forms on the faces. The two materials stay joined at the cell's second interface.", "lab_check": "This sort missed its lab check, of the sign of a guest's effect on adhesion. With the guest in the lowest form that counted on either face, r²SCAN (in some cases r²SCAN+rVV10) had the right sign in 12 of 13 cases where it lowers a measured adhesion, and in 6 of 11 where it raises one (3 of 11 before we found values on oxides' faces unsound, and stopped counting them). With the guest kept on the wire's face those were 9 of 13 and 9 of 11. Most of the measurements are loose, and a bare face can be far more reactive than a real one.", "with_the_guest_on_the_face_of_the_wire": {"form": "added, 1.6 Å beyond the outermost plane of the face of Ru", "r²SCAN": {"guest_to_neighbours_A": {"Ru": [2.29, 2.29, 2.29]}, "largest_move_of_the_host_A": 0.15, "guest_Bader_charge_e": -0.19, "change_in_work_function_eV": 0.06, "segregation_energy_eV": -2.6}, "change_in_work_of_separation_eV_per_guest": {"r²SCAN": -1.82, "PBEsol": -1.85, "RPBE": -1.62}, "at_this_coverage": {"r²SCAN": {"J_m2": -0.29, "percent_of_the_clean_work": -10.9}}, "agreement": "The methods agree on the sign. In r²SCAN, PBEsol and RPBE it lowers the work of separation of the interface. They span 0.23 eV, or 12% of the largest."}, "with_the_guest_on_the_face_of_the_other_material": {"form": "added, 0.9 Å beyond the outermost plane of the face of TiN", "r²SCAN": {"guest_to_neighbours_A": {"N": [1.75, 1.75, 1.75]}, "largest_move_of_the_host_A": 0.27, "guest_Bader_charge_e": 2.2, "change_in_work_function_eV": -0.72, "segregation_energy_eV": -1.96}, "change_in_work_of_separation_eV_per_guest": {"r²SCAN": -1.18, "PBEsol": -1.99, "RPBE": -1.02}, "at_this_coverage": {"r²SCAN": {"J_m2": -0.19, "percent_of_the_clean_work": -7.1}}, "agreement": "The methods agree on the sign. In r²SCAN, PBEsol and RPBE it lowers the work of this parting, which isn't the easiest. They span 0.97 eV, or 49% of the largest."}}, "structure": {"about": "The lowest form at the interface, relaxed in r²SCAN, in Å, from the guest outwards. The interface is normal to z.", "cell": [[10.817, 0.0, 0.0], [-5.409, 9.368, 0.0], [0.0, 0.0, 21.232]], "atoms": "P 0.00 0.00 0.00; Ru 1.31 -0.65 -1.72; Ru -1.52 -0.60 -1.68; Ru -0.11 1.76 -1.54; Ru -1.39 -1.97 0.51; Ru 2.48 0.08 0.46; Ru 1.28 -2.27 0.48; N -1.03 -1.18 2.38; N -0.17 1.84 2.21; Ru 1.34 2.54 0.60; Ru -2.91 0.29 0.48; Ru -1.45 2.61 0.63; N 1.91 -0.40 2.37; Ru -0.11 -2.93 -1.57; Ru 2.58 1.75 -1.55; Ti -1.41 0.53 3.25; Ru -2.80 1.76 -1.58; Ru -0.12 0.19 -3.74; Ti 0.66 -1.61 3.32; Ti 1.47 1.30 3.26; N -3.11 1.01 2.36; N 1.04 -3.31 2.26; Ru 2.61 -2.95 -1.63; Ru 3.93 -0.59 -1.61; N 2.74 2.49 2.26; Ru -2.80 -2.93 -1.60; Ru -0.11 -4.48 0.50; Ru -4.17 -0.59 -1.62; Ru 1.23 -2.21 -3.76; Ru 1.25 4.07 -1.58; Ru 3.96 -2.20 0.44; Ru -1.47 -2.17 -3.73; Ru 2.61 0.20 -3.77; Ru -1.44 4.06 -1.57; N 0.24 0.08 4.60; Ru -4.11 -2.09 0.44; Ru 1.24 2.52 -3.71; Ti -2.26 -2.37 3.31; Ru 3.94 2.51 0.51; Ru -2.85 0.21 -3.75; Ru -1.47 2.52 -3.72; Ti -0.65 3.46 3.29; Ti 3.57 -0.85 3.28; Ru -4.21 2.58 0.47; N -3.94 -1.88 2.42; N -1.83 -4.04 2.29; N -2.30 3.91 2.27; Ru -2.74 -4.45 0.47; Ru 5.24 0.18 0.44; Ru 2.65 -4.53 0.46; N 3.95 -2.55 2.41; N 0.62 4.68 2.38; N -2.67 -0.64 4.64; N 4.85 0.34 2.41; N -1.84 2.24 4.60; N -0.59 -2.82 4.62; Ti -4.33 -0.19 3.31; Ti -3.54 2.70 3.33; N 1.07 2.96 4.61; N 2.32 -2.10 4.64; Ti -0.18 -4.50 3.36; N 3.15 0.80 4.63; Ti 2.70 -3.77 3.32; Ti 2.29 4.18 3.31; Ru -0.12 -4.50 -3.72; Ru 3.95 -2.16 -3.73; Ru 3.93 2.52 -3.70; Ru -5.52 1.74 -1.60; Ti -1.01 -1.15 5.82; Ru 1.23 -0.59 -5.88; Ti -0.17 1.76 5.79; Ru -4.17 4.10 -1.58; Ru -1.48 -0.60 -5.88; Ru -0.13 1.75 -5.86; Ru -4.18 2.53 -3.71; Ti 1.91 -0.41 5.82; Ru 5.31 -2.93 -1.60; Ru 2.60 -4.51 -3.71; Ru 5.28 0.18 -3.73; N -5.20 3.20 2.23; Ru -0.13 -2.94 -5.89; Ru 2.57 1.76 -5.88; Ti -3.08 1.05 5.82; Ru -2.83 1.74 -5.87; Ti 1.06 -3.30 5.83; N -4.76 1.52 4.64; Ti 2.77 2.48 5.83; Ru 5.41 -4.48 0.47; Ru 2.58 -2.94 -5.89; Ru 3.93 -0.60 -5.87; N 5.23 -1.37 4.68; N -1.42 0.55 6.99; Ru -2.84 -2.95 -5.89; Ti 5.60 -3.04 3.31; N 0.67 -1.61 7.02; Ru -4.19 -0.61 -5.87; Ru 1.22 4.09 -5.87; N 1.50 1.27 6.99; Ti -3.91 -1.85 5.86; Ru -1.49 4.08 -5.87; Ti -1.82 -4.04 5.82; Ti -2.27 3.93 5.82; N -3.92 4.39 4.61; Ti 0.67 4.63 5.83; Ti -6.42 2.02 3.35; Ti 3.99 -2.57 5.86; Ti 4.82 0.32 5.86; N 4.40 -4.25 4.64; N -2.24 -2.33 7.04; N -0.58 3.44 7.00; Ru 5.30 -4.50 -3.72; Ru 6.65 -2.15 -3.72; N 3.59 -0.89 7.07; Ru -0.14 0.19 -7.97; Ru -6.86 4.08 -1.57; Ru -5.54 1.75 -5.88; N -4.33 -0.18 7.07; Ru -4.19 4.08 -5.88; N -3.50 2.71 7.02; Ti 0.24 0.05 8.35; N -0.16 -4.49 7.05; Ru 1.21 -2.15 -8.01; Ru 2.58 0.20 -7.99; Ti -5.15 3.21 5.83; Ru 5.27 -2.94 -5.87; Ru -1.51 -2.17 -8.00; N 2.75 -3.77 7.04; Ru 1.20 2.53 -7.97; Ru -2.85 0.17 -7.99; N 2.33 4.16 7.02; Ru -1.49 2.52 -7.97; Ti -0.55 -2.82 8.30; Ti -2.66 -0.61 8.39; Ti -1.81 2.26 8.35; Ti 2.33 -2.13 8.31; Ti 1.12 2.93 8.35; Ti 3.15 0.75 8.39; N -6.84 3.67 4.61; Ru 3.91 -2.14 -8.02; Ru -0.14 -4.50 -8.02; Ru 3.93 2.53 -8.00; N 7.32 -3.53 4.66; N -0.15 1.75 9.21; Ru -4.20 2.52 -8.01; N -1.00 -1.14 9.28; N 1.88 -0.45 9.27; Ru 2.56 -4.48 -8.00; N 5.66 -3.04 7.07; Ru 5.28 0.18 -8.01; Ti -4.76 1.54 8.31; N -6.40 1.99 7.04; N -3.07 1.09 9.27; Ru 8.00 -4.50 -3.71; Ru -6.90 4.09 -5.88; N 2.77 2.46 9.28; Ti 5.26 -1.37 8.44; N 1.10 -3.31 9.42; Ru 1.28 -0.53 -10.03; Ru -1.43 -0.65 -10.04; Ti -3.91 4.38 8.30; Ru -0.15 1.75 -10.03; N -2.23 3.93 9.28; N -3.85 -1.88 9.43; N 0.74 4.61 9.27; N -1.80 -4.01 9.42; Ti 4.47 -4.26 8.39; Ru -0.11 -2.94 -10.06; Ru 2.56 1.84 -10.04; N 3.96 -2.60 9.43; Ru -2.84 1.65 -10.03; Ru 5.25 -4.49 -7.98; N 4.84 0.37 9.43; Ru 6.61 -2.16 -8.02; Ru 3.93 -0.50 -10.08; Ru 2.52 -2.91 -10.15; Ru 1.11 4.13 -10.03; Ru -4.14 -0.66 -10.08; Ru -1.59 4.05 -10.04; Ru -2.86 -2.98 -10.15; N -5.16 3.20 9.42; Ti -6.82 3.69 8.30; Ru -4.24 4.06 -10.06; Ti 7.38 -3.53 8.31; Ru -5.52 1.77 -10.15; Ru 5.16 -2.96 -10.08; Ru 7.96 -4.50 -8.01; Ru -6.93 4.13 -10.06"}, "run_times": ["relaxations with the learned potential PET-MAD, which propose the guest's sites, 3 runs (96 to 187 atoms): 157 to 426 s each on 16 vCPUs (AMD EPYC).", "r²SCAN relaxation, 3 runs (96 to 97 atoms): 80 to 297 s each on 8 vCPUs (AMD EPYC, Intel Xeon).", "r²SCAN single point, with a search for lower electronic states, in the DFT code, 2 runs (96 atoms): 664 to 956 s each on 8 vCPUs (AMD EPYC).", "PBEsol stresses of the perfect crystal, for its lattice, in the DFT code (2 atoms): 13 s on 16 vCPUs (AMD EPYC).", "PBEsol single point, with a search for lower electronic states, in the DFT code, 2 runs (96 atoms): 578 to 718 s each on 8 vCPUs (AMD EPYC).", "RPBE stresses of the perfect crystal, for its lattice, in the DFT code (2 atoms): 13 s on 16 vCPUs (AMD EPYC).", "RPBE single point, with a search for lower electronic states, in the DFT code, 2 runs (96 atoms): 581 to 588 s each on 8 vCPUs (AMD EPYC).", "r²SCAN relaxation, 12 runs (187 to 188 atoms): 242 to 901 s each on 16 vCPUs (AMD EPYC, Intel Xeon).", "r²SCAN single point, with a search for lower electronic states, in the DFT code, 7 runs (187 atoms): 1,210 to 1,904 s each on 16 vCPUs (AMD EPYC).", "PBEsol single point, with a search for lower electronic states, in the DFT code, 6 runs (187 to 188 atoms): 28 to 45 s each on one H200.", "RPBE single point, with a search for lower electronic states, in the DFT code, 6 runs (187 to 188 atoms): 35 to 41 s each on one H200.", "r²SCAN relaxation, 9 runs (187 to 188 atoms): 16 to 31 s each on one H200.", "r²SCAN single point, with a search for lower electronic states, in the DFT code, 4 runs (187 to 188 atoms): 75 to 92 s each on one H200."]}